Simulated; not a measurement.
{"formula": "C9H5N2NiS2", "space_group": "C2/c", "property": "Bader charges", "method": {"name": "r²SCAN+rVV10, with Bader's analysis of the density", "program": "our DFT code", "known_error": "In our tests on over 100 crystals, our DFT code's and VASP's mean charges of an element differed by 0.01 e in the median, and by about 0.3 e at most, in perchlorates, where our DFT code's match a calculation with all the electrons."}, "notes": ["Sites are numbered by element in the order of the structure's list, and are given only where an element's atoms differ by 0.05 e or more.", "A Bader charge is not an oxidation state: in a salt it's usually smaller, and in an alloy it also counts how the atoms share the space.", "Our own script averages the atoms' charges, and gives any maximum of the density on a bond between two like atoms of a non-metal or metalloid to those atoms.", "The remaining notes are on the crystal's structure and ground state.", "Without a U, the gap in r²SCAN+rVV10 of a compound with moments on an open d shell can be several times too narrow.", "r²SCAN+rVV10 can choose the wrong magnetic order, or give one to a crystal that really has none."], "structure": {"cell": {"a": 17.111, "b": 8.309, "c": 14.303, "beta": 109.23}, "sites": [["Ni", "8f", 0.098, 0.2493, 0.1607], ["C", "8f", 0.0159, 0.0353, 0.8784], ["C", "8f", 0.047, 0.1916, 0.8753], ["C", "8f", 0.0675, 0.0902, 0.4228], ["C", "8f", 0.129, 0.4895, 0.1768], ["C", "8f", 0.1533, 0.0681, 0.4688], ["C", "8f", 0.1632, 0.4158, 0.2712], ["C", "8f", 0.1655, 0.4175, 0.1094], ["C", "8f", 0.2159, 0.2906, 0.2605], ["C", "8f", 0.2189, 0.2943, 0.1609], ["N", "8f", 0.072, 0.32, 0.8705], ["N", "8f", 0.2241, 0.0523, 0.5063], ["H", "8f", 0.0829, 0.4162, 0.6587], ["H", "8f", 0.1475, 0.4437, 0.3364], ["H", "8f", 0.1513, 0.4474, 0.0323], ["H", "8f", 0.2467, 0.2875, 0.8695], ["H", "8f", 0.2483, 0.2067, 0.3179], ["S", "8f", 0.0289, 0.2819, 0.4196], ["S", "8f", 0.0885, 0.0016, 0.6793]], "relaxed_in": "r²SCAN+rVV10", "starting_structure": "a measured one from the Crystallography Open Database"}, "values": {"mean_charges_e": {"Ni": 0.69, "C": 0.13, "N": -1.25, "H": 0.14, "S": -0.02}, "charges_of_unlike_sites_e": {"C1": -0.04, "C2": 0.93, "C3": -0.05, "C4": -0.16, "C5": 0.94, "C6": -0.09, "C7": -0.11, "C8": -0.14, "C9": -0.12}, "mean_basin_volumes_Å3": {"Ni": 12.4, "C": 10.5, "N": 22.7, "H": 6.1, "S": 27.8}}, "ground_state": {"method": "r²SCAN+rVV10", "program": "our DFT code", "energy_above_hull_meV_per_atom": 381, "magnetic_order": "antiferromagnetic"}, "notes_on_the_results": {"notes": ["The remaining notes are on the crystal's structure and ground state.", "Its volume ends 5% smaller than in the measured structure from which it began. The calculation leaves out thermal and zero-point expansion."]}, "run_times": {"this_property": ["Our DFT code, r²SCAN+rVV10 single point with Bader charges (76 atoms, 50 k-points, spin-polarised): 3.6 min on 16 vCPUs (Intel Xeon)."]}}